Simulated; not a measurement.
{"formula": "Hg2PaF6", "space_group": "P-31m", "property": "plasma frequency and Fermi velocity", "method": {"name": "r²SCAN", "program": "The DFT code and BoltzTraP2 26.3.1", "known_error": "In our tests on 28 metals, its plasma frequencies missed the measured ones by 13% in the median and were mostly too high, most of all in the magnets Fe and FeSn, at 1.7 and 2.6 times the measured."}, "notes": ["BoltzTraP2 interpolated the bands from 421 irreducible k-points. The sums over the Fermi surface are at 300 K, without spin–orbit coupling. The plasma frequency is Drude's, unscreened. All electrons are taken to have one mean free path λ, which isn't calculated. Correlations that make electrons heavier are left out.", "In reality an actinide's 5f bands are much changed by spin–orbit coupling and by correlation, which are left out, so these figures are only a rough guide wherever those bands reach the Fermi level.", "The remaining notes are on the crystal's structure and ground state.", "Few compounds of Pa have been made, so a missing competing phase is likelier than usual."], "caution": "The crystal's structure or ground state is in some doubt; see the notes after the results.", "values": {"plasma_frequency_eV": 2.86, "rms_fermi_velocity_1e5_m_per_s": 8.87, "resistivity_times_mean_free_path_1e-16_ohm_m2": 53.1, "lowest_plasma_frequency_eV": 0.21, "highest_plasma_frequency_eV": 3.5, "resistivity_times_mean_free_path_along_best_axis_1e-16_ohm_m2": 35.4, "resistivity_times_mean_free_path_along_worst_axis_1e-16_ohm_m2": null}, "structure": {"cell": {"a": 5.015, "c": 7.385}, "sites": [["Hg", "2c", "1/3", "2/3", 0], ["Pa", "1b", 0, 0, 0.5], ["F", "6k", 0.3322, 0, 0.326]], "relaxed_in": "r²SCAN", "starting_structure": "a calculated one from the Alexandria database"}, "ground_state": {"method": "r²SCAN", "program": "dft", "energy_above_hull_meV_per_atom": 38, "magnetic_order": "none"}, "notes_on_the_results": {"notes": ["The plasma frequency is 3.50 eV in the ab plane and 0.21 along c, with a root mean square of 2.86. On their own k-mesh, these sums have 0.071 states per eV and atom at the Fermi level.", "The resistivity times λ is 35.4 × 10⁻¹⁶ Ω m² in the ab plane and 10000 along c, with a harmonic mean of 53.1. A product of over 999 isn't given as a value, since it is only rough, and the k-mesh's noise can make it far too low.", "The remaining notes are on the crystal's structure and ground state.", "The crystal's relaxation moved far from the starting structure.", "r²SCAN puts the filled 5f levels of protactinium too high and the empty ones too low, which can close a gap. Such salts are usually insulators, so the real crystal may well have a gap."]}, "run_times": {"this_property": ["r²SCAN single point with band energies (9 atoms, 294 k-points, bands at 69 k-points): 8 s on 4 vCPUs (AMD EPYC).", "r²SCAN single point with band energies, 4 runs (9 atoms, 294 k-points): from 5 s (bands at 140 k-points) to 10 s (bands at 421 k-points) on 16 vCPUs (AMD EPYC), summing to 32 s.", "BoltzTraP2, band interpolation and Boltzmann transport, 3 runs (9 atoms, 1 band): from 2 s (69 irreducible k-points) to 3 s (421 irreducible k-points) on 4 vCPUs (AMD EPYC), summing to 7 s.", "Together these used 9.5 vCPU-minutes."]}}